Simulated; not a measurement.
{"formula": "Ho2Mo2C3", "space_group": "C2/m", "property": "relaxed structure and formation energy", "method": {"name": "r²SCAN", "program": "our DFT code", "known_error": "On compounds of trivalent lanthanides with 4f in the core in our tests, it missed measured volumes by 1.5% and five formation enthalpies by 0.1 eV per atom on average. Its competing phases and elements may have used any of our builds. Put on one zero, their energies agreed within 0.13 meV per atom in nine of ten, but about one magnetic run in fifty ended in another state."}, "notes": ["A learned potential took the relaxation's first steps, and DFT finished it. No distortion of lower symmetry was looked for, except any that an order of spins or orbitals brings, so the crystal may be unstable against one.", "The hull is built from a list of measured and predicted phases of these elements, in the same method. Most of those were relaxed by a learned potential and then loosely by DFT, which in a few left the potential's cell as it was.", "The states at the Fermi level are averaged over about 0.1 eV.", "A label such as C1 counts that element's sites, in the structure's order.", "Ho is calculated as trivalent, with its 4f electrons held in the core, so their moment and levels are left out. Its PAW file is pslibrary's, regenerated with an added f projector that was set by agreement with VASP.", "Holding 4f in the core leaves false steps in formation energy from one lanthanide to the next. The energy above the hull mostly cancels these steps. A frozen 4f shell overstates the lanthanides' contraction."], "values": {"formation_energy_eV_per_atom": -0.484, "energy_above_hull_meV_per_atom": 0, "band_gap_eV": 0.0, "states_at_fermi_level_per_eV_per_atom": 0.22, "unenhanced_sommerfeld_coefficient_mJ_per_K2_per_mol_of_atoms": 0.51, "density_g_per_cm3": 9.07, "volume_Å3_per_atom": 14.59, "magnetic_order_without_4f_moments": "none", "dimensions_of_bonding": 3, "is_polar": false, "nearest_neighbours_Å": {"Mo–C": 2.05, "Ho–C": 2.43}, "neighbours": {"Ho": "5 C (1 at 2.43, 2 at 2.50 and 2 at 2.53 Å), 7 Mo at 3.14 to 3.51 Å and 5 Ho (2 at 3.33, 2 at 3.53 and 1 at 3.62 Å)", "Mo": "4 C (1 at 2.05, 2 at 2.09 and 1 at 2.16 Å), 4 Mo (2 at 2.85 and 2 at 3.33 Å) and 7 Ho at 3.14 to 3.51 Å", "C1": "2 Mo at 2.05 Å (180° apart) and 4 Ho at 2.53 Å", "C2": "3 Mo (2 at 2.09 and 1 at 2.16 Å) and 3 Ho (1 at 2.43 and 2 at 2.50 Å)"}, "lowest_mixture_of_other_formulas": [{"formula": "Ho5Mo2C7", "space_group": "Cmmm", "share_of_atoms": 0.8, "formation_energy_eV_per_atom": -0.519, "structure_is_by_analogy": true}, {"formula": "Mo", "share_of_atoms": 0.114}, {"formula": "Mo2C", "space_group": "Pbcn", "share_of_atoms": 0.086, "formation_energy_eV_per_atom": -0.132, "structure_is_from": "the Materials Project"}], "energy_above_that_mixture_meV_per_atom": -58}, "measured": ["Measured at an unlisted temperature: a = 11.616 Å, b = 3.320 Å, c = 5.661 Å and β = 111.60° (Reehuis et al., Journal of Magnetism and Magnetic Materials 195, 657, 1999; COD 1521828). The relaxed volume is 0.6% larger. In the measured cell, the relaxed fractional coordinates put every atom within 0.09 Å of its measured place.", "Measured: volume 14.50 Å³/atom (diffraction)."], "structure": {"cell": {"a": 11.666, "b": 3.326, "c": 5.689, "beta": 112.28}, "sites": [["Ho", "4i", 0.3898, 0, 0.1751], ["Mo", "4i", 0.157, 0, 0.326], ["C", "2a", 0, 0, 0], ["C", "4i", 0.2485, 0, 0.7338]], "relaxed_in": "r²SCAN", "before_relaxation": {"source": "a measured one from the Crystallography Open Database", "space_group": "C2/m", "cell": {"a": 11.616, "b": 3.32, "c": 5.661, "beta": 111.6}, "sites": [["Ho", "4i", 0.3902, 0, 0.1699], ["Mo", "4i", 0.1511, 0, 0.3311], ["C", "2a", 0, 0, 0], ["C", "4i", 0.2499, 0, 0.7278]]}}, "notes_on_the_results": {"notes": ["Through its 5 C, Ho shares edges with 5 Ho and 3 Mo, and corners with 2 Ho (Ho–C–Ho 180°) and 7 Mo. Through its 4 C, Mo shares edges with 3 Ho and 2 Mo, and corners with 7 Ho and 3 Mo (Mo–C–Mo 105 to 180°).", "The formation energy is relative to hcp Ho (taken without spin, though weak 5d moments would lower that metal by about 20 meV per atom in r²SCAN with 4f frozen), bcc Mo and graphite.", "Learned potentials relaxed some other structures of this formula and put them higher, and DFT didn't calculate them, so one may still be lower. Of those with another symmetry than this one, the nearest is in space group P2_1/c, and is estimated to lie about 75 meV per atom higher.", "The relaxed crystal is itself among the listed phases, one from the Materials Project, and the Materials Project or the COD lists a sample in its space group.", "No lower state came from starting with parallel spins.", "Its electrons could fill whole bands, but these overlap the next by at least 1.18 eV."]}, "run_times": {"relaxation_and_ground_state": ["Our DFT code, r²SCAN single point, 5 runs (7 atoms): from 3 s (324 k-points, light settings) to 19 s (972 k-points) on 4 vCPUs, summing to 48 s.", "Our DFT code, r²SCAN relaxation (7 atoms, 432 k-points, 6 steps): 13 s on 4 vCPUs (AMD EPYC 9R45).", "Our DFT code, r²SCAN single point with band energies (7 atoms, 432 k-points, bands at 594 k-points): 54 s on 4 vCPUs (Intel Xeon Platinum 8375C).", "Together these used 7.7 vCPU-minutes."]}}